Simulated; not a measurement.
{"property": "core-level binding energies and their shifts (XPS)", "surface": "bare Mo(110)", "species": "Ru(EtCp)2 (bis(ethylcyclopentadienyl)ruthenium), adsorbed whole. Its Ru is bonded to 4 Mo of the surface; 4 of its C are each bonded to 1 Mo of the surface; 1 of its C is bonded to 3 Mo of the surface. Within the adsorbate 4 Ru–C bonds opened.", "structure_from": "r²SCAN+rVV10 in our DFT code relaxed it, after a search with a learned potential. It's the lowest structure found in which the adsorbate stays whole, and its reactions, which may lead lower, weren't searched for. In that functional it lies at -3.94 eV from the clean slab and the free adsorbate.", "series": ["Core levels after adsorption of compounds of Ru on bare Mo(110), changing the ligands", "Core levels after adsorption of Ru(EtCp)2 on the close-packed faces of bare metals, changing the metal", "Core levels after adsorption of Ru(EtCp)2 on the metals, nitrides and oxides that meet in selective deposition, changing the surface"], "slab": "The slab was cut from the bulk crystal, with 4 atomic layers. The lowest 2 are held at the bulk's places. Here its cell has 64 Mo, Ru, 14 C and 18 H in all, on 1.12 nm², which makes 0.89 of the added species per nm².", "definition": "A binding energy is the energy that takes one electron out of that atom's core shell, with the other electrons relaxed and the nuclei held, as in the main line of an X-ray photoelectron spectrum (XPS). It counts from the Fermi level. For a shift from a gas, the clean face's work function is added. A shift is this line less the other, so that a positive one is a higher binding energy. Its initial-state part is the change in the depth of the shell's Kohn–Sham level without a hole, and its final-state part is the rest, which is negative where the hole is better screened. Satellites, multiplets and vibrations are left out.", "method": "Plane-wave PAW DFT in VASP 6.6.1, in r²SCAN, RPBE and PBEsol, all on that one structure, with a cutoff of 450 eV, real-space projectors, Gaussian smearing of 0.15 eV, a Γ-centred 3×3 mesh, and the Coulomb kernel cut off across the vacuum. The PAW files are Mo_sv, Ru, C and H. Each energy is the difference of two self-consistent total energies, with and without the hole (ΔSCF). The hole is spherical and has no spin, and the rest of the core is frozen. The runs have no spin. The electron goes to the Fermi level. Our own classical correction, for a charge and its mirror image with the calculated dipole, takes out the repulsion of the hole's periodic images. Charges are Bader's, from critic2, and count the hole's own. They're only a rough guide to a shift, since a hole makes its atom's basin swell, and the border between two atoms of one element moves easily. So a species' gain of Bader electrons overstates what the hole draws from the slab, most of all where its atom is bonded to the surface. A bond here is a distance within about 0.4 Å of the sum of two covalent radii.", "scale": "The calculation gives only differences, so each functional is made to match one measured line of each element, which no shift depends on: Ru 3d5/2 at 280 eV from the Fermi level in ruthenium (as given by the X-Ray Data Booklet); C 1s at 290.84 eV in CH4 gas (as given by Wang and Chong, 2025); Mo 3d5/2 at 227.9 eV from the Fermi level in molybdenum (as given by the X-Ray Data Booklet).", "known_errors": "Our lab check was on faces of metals, clean and with atoms or small molecules. r²SCAN missed 19 measured shifts of the substrate's own top atoms by 0.07 eV on average, or 20% of their mean size (RPBE by 0.06 eV and PBEsol by 0.06 eV), and by 0.1 at most, and had the right sign in 15 of the 15 of 0.2 eV or more. It missed 34 binding energies by 0.20 eV on average, or 0.05% (RPBE by 0.26 eV and PBEsol by 0.27 eV), and by 0.7 at most. In a change of those from one species or surface to another it missed by 0.29 eV, or 23% of the changes' mean size. That met our own marks. It had no case like this one, with such a species on this sort of substrate, so these values' errors may be larger. A transition metal's own line in a compound is less sure: r²SCAN missed 6 measured shifts of Ti, Cr, Fe and Co between gases by 0.45 eV on average, or 18% (HSE06 by 0.30 eV). The scale of Ru is set in a metallic crystal, and carries over to other materials less well. On such scales r²SCAN's binding energies of gases were off from measurements by -0.1 to +0.1 eV for Sn, -1.2 to -0.3 eV for Ti, -1.1 to -0.3 eV for Cr, +0.3 to +0.4 eV for Fe and +0.2 to +0.9 eV for Co (at most 0.3%), and no other element was tested. A distance between such a line and another element's has that error too, and shifts between like compounds should be surer. On the molecules by which we chose the PAW files, r²SCAN's shifts differed on average from those of all-electron PySCF, whose whole core relaxes, by 0.34 eV for Ru (5%; 3 molecules; 0.07 eV in the final-state part alone), 0.05 eV for C (1%; 10 molecules; 0.03 eV in the final-state part alone) and 0.17 eV for Mo (3%; 4 molecules; 0.04 eV in the final-state part alone). In tests on Al, Cu or Ru, a line moved by 0.02 eV on average and 0.07 at most with the holes twice as far apart, at the same coverage (6 holes, in PBEsol); by 0.01 eV on average and 0.02 at most with a finer k-mesh (6 holes, in PBEsol); by 0.04 eV on average and 0.14 at most with a cutoff of 600 eV and exact projectors (6 holes, in r²SCAN). At the top of a tall species the holes' distance moved one by 0.11 eV. No thicker slab of a metal was tested. No shift of a surface species from a free molecule was checked against measurements, and such a one also has the error of the face's vacuum level. The lines are for this coverage, and include the field of the species in the other cells. In three PBEsol tests outside metals, a quarter of the coverage moved a line by 0.14 to 0.37 eV, or 14 to 27% of the species' change to the vacuum level. A line also depends on its structure: bonds 0.02 Å shorter moved one molecule's Hf 4f by 0.22 eV.", "doubts_on_the_structure": ["It counts as whole, but has 4 Ru–C bonds stretched by over 18%, and so has gone part of the way to a reaction."], "not_calculated": "The lines of 1 further sort of atom in or beside the species.", "substrate": {"about": "Its own lines are of a hole in a supercell of 64 atoms of the bulk crystal, at the slab's calculated lattice. The scales' crystals have lattices of their own, so even a pure metal's line can differ a little from the one that sets its scale.", "binding_energy_eV": {"Mo 3d5/2": {"r²SCAN": 227.9, "RPBE": 227.9, "PBEsol": 227.9}}, "clean_face's_work_function_eV": {"r²SCAN": 4.63, "RPBE": 4.45, "PBEsol": 4.74}, "work_function_with_the_species_in_r²SCAN_eV": 3.27}, "lines": [{"line": "Ru 3d5/2", "atom": "Ru1", "which_is": "Ru in Ru(EtCp)2, bonded to 6 C, and to 4 Mo of the surface", "atoms_like_it_with_itself": 1, "bond_lengths_ang": {"C": [2.23, 2.25, 2.26, 2.27, 2.28, 2.32], "surface Mo": [2.53, 2.54, 2.9, 3.08]}, "height_over_the_clean_face's_outermost_heavy_atom_ang": 2.1, "binding_energy_eV": {"r²SCAN": 279.92, "RPBE": 279.9, "PBEsol": 279.88}, "shifts": [{"from": "free Ru(EtCp)2's Ru bonded to 10 C", "eV": {"r²SCAN": -0.93, "RPBE": -1.03, "PBEsol": -0.81}, "initial-state_part_in_r²SCAN_eV": 1.9, "final-state_part_in_r²SCAN_eV": -2.83}], "in_r²SCAN": {"bader_charge_without_and_with_the_hole_e": [-0.04, -0.28], "species'_gain_of_bader_electrons_with_the_hole": 1.07, "correction_for_the_hole's_images_already_included_eV": 0.0}}, {"line": "C 1s", "atom": "C2", "which_is": "C in Ru(EtCp)2, bonded to H and 2 C, and to 3 Mo of the surface", "atoms_like_it_with_itself": 1, "bond_lengths_ang": {"H": [1.11], "C": [1.48, 1.55], "surface Mo": [2.38, 2.4, 2.52]}, "height_over_the_clean_face's_outermost_heavy_atom_ang": 1.9, "binding_energy_eV": {"r²SCAN": 284.44, "RPBE": 284.51, "PBEsol": 284.64}, "shifts": [{"from": "free Ru(EtCp)2's C bonded to H, 2 C and Ru (the one at 289.87 eV in r²SCAN, 1.43, 1.43 and 2.18 Å from its heavy neighbours)", "eV": {"r²SCAN": -0.79, "RPBE": -0.84, "PBEsol": -0.61}, "initial-state_part_in_r²SCAN_eV": 1.81, "final-state_part_in_r²SCAN_eV": -2.6}], "in_r²SCAN": {"bader_charge_without_and_with_the_hole_e": [-0.41, -1.17], "species'_gain_of_bader_electrons_with_the_hole": 0.83, "correction_for_the_hole's_images_already_included_eV": 0.0}}, {"line": "C 1s", "atom": "C3", "which_is": "C in Ru(EtCp)2, bonded to H and 2 C, and to Mo of the surface", "atoms_like_it_with_itself": 2, "bond_lengths_ang": {"H": [1.09], "C": [1.44, 1.51], "surface Mo": [2.29]}, "height_over_the_clean_face's_outermost_heavy_atom_ang": 2.3, "binding_energy_eV": {"r²SCAN": 283.71, "RPBE": 283.75, "PBEsol": 283.87}, "shifts": [{"from": "free Ru(EtCp)2's C bonded to H, 2 C and Ru (the mean of 2 such atoms, at 289.76 eV in r²SCAN)", "eV": {"r²SCAN": -1.42, "RPBE": -1.5, "PBEsol": -1.29}, "initial-state_part_in_r²SCAN_eV": 1.04, "final-state_part_in_r²SCAN_eV": -2.46}], "in_r²SCAN": {"bader_charge_without_and_with_the_hole_e": [-0.24, -1.19], "species'_gain_of_bader_electrons_with_the_hole": 0.87, "range_of_the_like_atoms'_initial-state_shifts_from_this_one_eV": [0.0, 0.17], "correction_for_the_hole's_images_already_included_eV": 0.0}}, {"line": "C 1s", "atom": "C4", "which_is": "C in Ru(EtCp)2, bonded to H, 2 C and Ru, and to Mo of the surface", "atoms_like_it_with_itself": 1, "bond_lengths_ang": {"H": [1.09], "C": [1.51, 1.55], "Ru": [2.23], "surface Mo": [2.23]}, "height_over_the_clean_face's_outermost_heavy_atom_ang": 2.3, "binding_energy_eV": {"r²SCAN": 284.18, "RPBE": 284.25, "PBEsol": 284.38}, "shifts": [{"from": "free Ru(EtCp)2's C bonded to H, 2 C and Ru (the one at 289.87 eV in r²SCAN, 1.43, 1.43 and 2.18 Å from its heavy neighbours)", "eV": {"r²SCAN": -1.06, "RPBE": -1.11, "PBEsol": -0.89}, "initial-state_part_in_r²SCAN_eV": 1.35, "final-state_part_in_r²SCAN_eV": -2.41}], "in_r²SCAN": {"bader_charge_without_and_with_the_hole_e": [-0.31, -1.1], "species'_gain_of_bader_electrons_with_the_hole": 0.88, "correction_for_the_hole's_images_already_included_eV": 0.0}}, {"line": "C 1s", "atom": "C5", "which_is": "C in Ru(EtCp)2, bonded to 3 C, and to Mo of the surface", "atoms_like_it_with_itself": 1, "bond_lengths_ang": {"C": [1.44, 1.44, 1.5], "surface Mo": [2.66]}, "height_over_the_clean_face's_outermost_heavy_atom_ang": 2.4, "binding_energy_eV": {"r²SCAN": 284.56, "RPBE": 284.55, "PBEsol": 284.71}, "shifts": [{"from": "free Ru(EtCp)2's C bonded to 3 C and Ru", "eV": {"r²SCAN": -0.76, "RPBE": -0.89, "PBEsol": -0.68}, "initial-state_part_in_r²SCAN_eV": 1.76, "final-state_part_in_r²SCAN_eV": -2.52}], "in_r²SCAN": {"bader_charge_without_and_with_the_hole_e": [-0.2, -1.19], "species'_gain_of_bader_electrons_with_the_hole": 0.89, "correction_for_the_hole's_images_already_included_eV": 0.0}}, {"line": "C 1s", "atom": "C6", "which_is": "C in Ru(EtCp)2, bonded to H, 2 C and Ru", "atoms_like_it_with_itself": 4, "bond_lengths_ang": {"H": [1.08], "C": [1.42, 1.43], "Ru": [2.28]}, "height_over_the_clean_face's_outermost_heavy_atom_ang": 4.3, "doubt": "The hole draws much of an electron from the slab, although it lies over 4 Å above the surface. That state may be weak in a spectrum, whose main line would then lie higher.", "binding_energy_eV": {"r²SCAN": 284.67, "RPBE": 284.64, "PBEsol": 284.72}, "shifts": [{"from": "free Ru(EtCp)2's C bonded to H, 2 C and Ru (the one at 289.76 eV in r²SCAN, 1.43, 1.43 and 2.18 Å from its heavy neighbours)", "eV": {"r²SCAN": -0.46, "RPBE": -0.61, "PBEsol": -0.43}, "initial-state_part_in_r²SCAN_eV": 1.57, "final-state_part_in_r²SCAN_eV": -2.03}], "in_r²SCAN": {"bader_charge_without_and_with_the_hole_e": [-0.2, -1.25], "species'_gain_of_bader_electrons_with_the_hole": 0.84, "range_of_the_like_atoms'_initial-state_shifts_from_this_one_eV": [-0.01, 0.1], "correction_for_the_hole's_images_already_included_eV": -0.03}}, {"line": "C 1s", "atom": "C7", "which_is": "C in Ru(EtCp)2, bonded to 3 C and Ru", "atoms_like_it_with_itself": 1, "bond_lengths_ang": {"C": [1.42, 1.43, 1.49], "Ru": [2.32]}, "height_over_the_clean_face's_outermost_heavy_atom_ang": 3.6, "binding_energy_eV": {"r²SCAN": 284.85, "RPBE": 284.79, "PBEsol": 284.91}, "shifts": [{"from": "free Ru(EtCp)2's C bonded to 3 C and Ru", "eV": {"r²SCAN": -0.48, "RPBE": -0.65, "PBEsol": -0.48}, "initial-state_part_in_r²SCAN_eV": 1.63, "final-state_part_in_r²SCAN_eV": -2.11}], "in_r²SCAN": {"bader_charge_without_and_with_the_hole_e": [0.01, -1.21], "species'_gain_of_bader_electrons_with_the_hole": 0.8, "correction_for_the_hole's_images_already_included_eV": -0.02}}, {"line": "C 1s", "atom": "C8", "which_is": "C in Ru(EtCp)2, bonded to 3 H and C", "atoms_like_it_with_itself": 1, "bond_lengths_ang": {"H": [1.09, 1.09, 1.1], "C": [1.52]}, "height_over_the_clean_face's_outermost_heavy_atom_ang": 3.7, "binding_energy_eV": {"r²SCAN": 284.97, "RPBE": 284.94, "PBEsol": 284.86}, "shifts": [{"from": "free Ru(EtCp)2's C bonded to 3 H and C", "eV": {"r²SCAN": -0.69, "RPBE": -0.84, "PBEsol": -0.7}, "initial-state_part_in_r²SCAN_eV": 1.22, "final-state_part_in_r²SCAN_eV": -1.91}], "in_r²SCAN": {"bader_charge_without_and_with_the_hole_e": [0.0, -1.13], "species'_gain_of_bader_electrons_with_the_hole": 0.59, "correction_for_the_hole's_images_already_included_eV": -0.05}}, {"line": "C 1s", "atom": "C9", "which_is": "C in Ru(EtCp)2, bonded to 3 H and C", "atoms_like_it_with_itself": 1, "bond_lengths_ang": {"H": [1.09, 1.09, 1.11], "C": [1.51]}, "height_over_the_clean_face's_outermost_heavy_atom_ang": 3.2, "binding_energy_eV": {"r²SCAN": 284.85, "RPBE": 284.81, "PBEsol": 284.76}, "shifts": [{"from": "free Ru(EtCp)2's C bonded to 3 H and C", "eV": {"r²SCAN": -0.78, "RPBE": -0.95, "PBEsol": -0.77}, "initial-state_part_in_r²SCAN_eV": 1.61, "final-state_part_in_r²SCAN_eV": -2.39}], "in_r²SCAN": {"bader_charge_without_and_with_the_hole_e": [0.01, -1.1], "species'_gain_of_bader_electrons_with_the_hole": 0.62, "correction_for_the_hole's_images_already_included_eV": -0.02}}, {"line": "Mo 3d5/2", "atom": "Mo10", "which_is": "surface Mo bonded to 10 Mo, and to 2 C and Ru of the species", "atoms_like_it_with_itself": 1, "bond_lengths_ang": {"Mo": "2.69 to 3.18", "species C": [2.23, 2.52], "species Ru": [2.53]}, "height_over_the_clean_face's_outermost_heavy_atom_ang": 0.1, "binding_energy_eV": {"r²SCAN": 228.14, "RPBE": 228.11, "PBEsol": 228.11}, "shifts": [{"from": "the substrate's own line", "eV": {"r²SCAN": 0.25, "RPBE": 0.21, "PBEsol": 0.21}, "initial-state_part_in_r²SCAN_eV": 0.3, "final-state_part_in_r²SCAN_eV": -0.05}], "in_r²SCAN": {"bader_charge_without_and_with_the_hole_e": [0.41, -0.07], "correction_for_the_hole's_images_already_included_eV": 0.0}}, {"line": "Mo 3d5/2", "atom": "Mo11", "which_is": "surface Mo bonded to 10 Mo, and to 2 C of the species", "atoms_like_it_with_itself": 2, "bond_lengths_ang": {"Mo": "2.70 to 3.20", "species C": [2.29, 2.66]}, "height_over_the_clean_face's_outermost_heavy_atom_ang": 0.1, "binding_energy_eV": {"r²SCAN": 227.7, "RPBE": 227.69, "PBEsol": 227.69}, "shifts": [{"from": "the substrate's own line", "eV": {"r²SCAN": -0.19, "RPBE": -0.21, "PBEsol": -0.21}, "initial-state_part_in_r²SCAN_eV": -0.1, "final-state_part_in_r²SCAN_eV": -0.09}], "in_r²SCAN": {"bader_charge_without_and_with_the_hole_e": [0.19, -0.27], "range_of_the_like_atoms'_initial-state_shifts_from_this_one_eV": [0.0, 0.13], "correction_for_the_hole's_images_already_included_eV": 0.0}}, {"line": "Mo 3d5/2", "atom": "Mo12", "which_is": "surface Mo bonded to 10 Mo, and to Ru of the species", "atoms_like_it_with_itself": 3, "bond_lengths_ang": {"Mo": "2.67 to 3.16", "species Ru": [2.9]}, "height_over_the_clean_face's_outermost_heavy_atom_ang": 0.1, "binding_energy_eV": {"r²SCAN": 227.74, "RPBE": 227.72, "PBEsol": 227.73}, "shifts": [{"from": "the substrate's own line", "eV": {"r²SCAN": -0.15, "RPBE": -0.17, "PBEsol": -0.17}, "initial-state_part_in_r²SCAN_eV": -0.04, "final-state_part_in_r²SCAN_eV": -0.11}], "in_r²SCAN": {"bader_charge_without_and_with_the_hole_e": [0.11, -0.35], "range_of_the_like_atoms'_initial-state_shifts_from_this_one_eV": [-0.04, 0.04], "correction_for_the_hole's_images_already_included_eV": 0.0}}, {"line": "Mo 3d5/2", "atom": "Mo13", "which_is": "surface Mo bonded to 10 Mo, and to C of the species", "atoms_like_it_with_itself": 1, "bond_lengths_ang": {"Mo": "2.64 to 3.16", "species C": [2.38]}, "height_over_the_clean_face's_outermost_heavy_atom_ang": 0.0, "binding_energy_eV": {"r²SCAN": 227.7, "RPBE": 227.69, "PBEsol": 227.69}, "shifts": [{"from": "the substrate's own line", "eV": {"r²SCAN": -0.19, "RPBE": -0.21, "PBEsol": -0.2}, "initial-state_part_in_r²SCAN_eV": -0.1, "final-state_part_in_r²SCAN_eV": -0.09}], "in_r²SCAN": {"bader_charge_without_and_with_the_hole_e": [0.13, -0.32], "correction_for_the_hole's_images_already_included_eV": 0.0}}], "agreement_of_the_functionals": {"shifts_whose_sign_they_agree_on": 13, "shifts_whose_sign_they_disagree_on": 0, "their_mean_span": "0.14 eV, or 23% of the shifts' mean size"}, "clean_face's_top_atoms'_binding_energies_in_r²SCAN_eV": ["Mo bonded to 10 Mo, 0.0 Å deep: 227.71", "Mo bonded to 14 Mo, 2.1 Å deep: 228.03"], "structure": {"about": "In Å, with z along the outward normal. The atoms with lines are numbered, and the rest of the species and the slab's nearest atoms follow.", "cell_ang": [[10.891, 0.0, 0.0], [-3.63, 10.268, 0.0], [0.0, 0.0, 22.0]], "atoms": ["Ru1 0.00 0.00 0.00", "C2 -2.46 -2.36 -0.21", "C3 -0.31 -3.29 0.20", "C4 -1.03 -1.96 0.24", "C5 -1.29 -4.33 0.35", "C6 0.64 -0.08 2.19", "C7 1.61 0.69 1.51", "C8 3.53 -0.97 1.66", "C9 -1.97 -6.70 1.09", "Mo10 -0.87 -1.41 -1.92", "Mo11 0.06 -4.04 -1.93", "Mo12 -1.78 1.13 -2.00", "Mo13 -3.65 -1.42 -2.05", "C 3.09 0.48 1.49", "C 0.93 1.83 0.97", "C -0.45 1.76 1.33", "C -0.63 0.58 2.09", "H 0.82 -1.02 2.70", "H 3.50 0.88 0.55", "H 3.53 1.10 2.28", "H 3.24 -1.36 2.64", "H 4.62 -1.05 1.58", "H 3.09 -1.60 0.89", "H 1.42 2.66 0.47", "H -1.20 2.49 1.08", "H -1.57 0.24 2.50", "C -2.61 -3.77 0.21", "C -0.98 -5.55 1.17", "H -3.48 -4.15 0.73", "H 0.03 -5.91 0.93", "H -0.93 -5.19 2.21", "H -1.90 -7.25 0.14", "H -3.00 -6.37 1.21", "H -1.75 -7.45 1.86", "H 0.65 -3.37 0.71", "H -1.14 -1.62 1.27", "H -3.27 -1.68 0.13", "Mo -2.65 -4.00 -1.96", "Mo -1.77 -6.62 -2.08", "Mo 0.98 1.18 -2.03", "Mo -4.48 -2.72 -4.19", "Mo 3.67 1.13 -2.10", "Mo -4.45 1.12 -2.08", "Mo -2.66 -0.15 -4.18", "Mo -6.32 -1.43 -2.08", "Mo 0.98 -6.57 -2.09", "Mo 2.76 -3.96 -2.07", "Mo -0.86 2.43 -4.20", "Mo 1.85 -1.41 -2.02", "Mo -0.88 -5.29 -4.20", "Mo 0.94 -2.69 -4.17", "Mo 0.05 -0.13 -4.19", "Mo -1.76 -2.72 -4.21", "Mo -5.40 -0.14 -4.22", "Mo 0.04 3.71 -2.09", "Mo -4.50 -6.54 -2.12", "Mo 1.84 -5.26 -4.20", "Mo -5.43 -4.00 -2.08", "Mo -3.58 2.42 -4.22"]}, "run_times": ["the ground state of a slab in VASP, in PBEsol and then RPBE and then r²SCAN (97 atoms): 4,079 s on 16 vCPUs (Intel Xeon).", "a core hole of a slab in VASP, in PBEsol and then RPBE and then r²SCAN, 13 runs (97 atoms): 2,261 to 3,630 s each on 16 vCPUs (AMD EPYC, Intel Xeon)."]}